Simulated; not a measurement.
{"formula": "Hf4IrAs", "space_group": "P4/mcc", "property": "optical response and colour of a metal", "method": {"name": "r²SCAN", "program": "our DFT code", "known_error": "In our tests on 21 metals, its reflectance near 633 nm missed the measured one by 4 percentage points in the median, but by 19 to 28 in copper, TiN and AuAl₂, and in an earlier test by 38 in VN."}, "notes": ["The spectrum is that of independent particles, without local fields or spin–orbit coupling. The free electrons' damping isn't calculated, but taken as 0.1 eV. The transitions between bands are smeared by 0.1 eV, and their lifetimes, which would smooth peaks and dips, are left out.", "A reflectance is a flat surface's at normal incidence, and the colour is that of its mirror reflection in daylight. They and ε are means over polarisations. The film is free-standing and has that mean ε, and the sunlight is AM1.5G. The sphere is far smaller than the wavelength, and a value for a range is a mean over photon energy.", "The lowest plasmon is taken as the first energy at which ε₁ rises through zero with an ε₂ under 2, or under 5 if that zero is sharp. The strongest peak of energy loss can lie far higher. Over 8 eV ε₁ often grazes zero, so the plasmon can be many eV wide, and another zero could have counted. Its energy hasn't been tested against measurement."], "structure": {"cell": {"a": 6.486, "c": 5.556}, "sites": [["Hf", "8m", 0.1559, 0.3336, 0], ["Ir", "2a", 0, 0, 0.25], ["As", "2c", 0.5, 0.5, 0.25]], "relaxed_in": "r²SCAN", "starting_structure": "a calculated one, made by putting other elements into a structure from the Materials Project or the Crystallography Open Database and relaxing it with the learned potential PET-OMat"}, "values": {"unscreened_plasma_energy_of_free_electrons_eV": 2.8, "least_unscreened_plasma_energy_over_polarisations_eV": 2.12, "polarisation_of_plasmon_and_onset": "along c", "lowest_plasmon_eV": 16.33, "interband_onset_eV": null, "reflectance_percent": {"450 nm": 47, "550 nm": 46, "633 nm": 54, "650 nm": 54}, "permittivity_at_633_nm": {"ε1": -1.3, "ε2": 18}, "interband_ε2": {"0.5 eV": 83, "0.75 eV": 46, "1 eV": 31, "1.25 eV": 32, "1.5 eV": 28, "2 eV": 17, "3 eV": 12, "5 eV": 12}, "plasmonic_quality_−ε1/ε2_at_633_nm": 0.07, "colour_CIELAB": {"L*": 75, "a*": 4, "b*": 1, "C*": 4}, "sunlight_absorbed_by_an_opaque_piece_percent": 44, "daylight_through_a_10_nm_film_percent": 28, "width_of_hyperbolic_range_eV": 0.0, "absorption_of_a_small_sphere_in_water_um2_per_um3": {"400 to 700 nm": 15, "700 to 1350 nm": 5.1}, "mean_interband_ε2_from_800_to_2500_nm": 40}, "ground_state": {"method": "r²SCAN", "program": "our DFT code", "energy_above_hull_meV_per_atom": 72, "magnetic_order": "none"}, "repeats": [{"of": "a metal's optical spectrum", "report": ["Where the record gives no value, any figure that this repeat has for it isn't a value either.", "Optical spectrum by independent particles, in VASP with r²SCAN, on the structure that r²SCAN relaxed in our DFT code, without local fields or spin–orbit coupling. It takes from our DFT code what the highest bands add to ε₁. The free electrons' damping isn't calculated, but taken as 0.1 eV. VASP smears the transitions by 0.23 eV, against 0.1 in our DFT code, so more of the lowest ones' absorption can show at 0.5 eV. VASP's usual k-meshes left some of the spectrum's values unsettled, so they are all from a denser run.", "The free electrons' plasma energy is 2.87 eV (2.2 across c and 3.9 along c). The plasmon is given for light polarised along c, where the crystal conducts best. That polarisation's ε₁ first rises through zero at 1.59 eV, but with an ε₂ of 23 that is too damped to count as a plasmon. The lowest zero that is sharp, or has little loss, is the plasmon at 16.95 eV.", "The transitions between bands give a mean ε₂ of 86 at 0.5 eV, 34 at 1 eV, 17 at 2 eV, 13 at 3 eV and 11 at 5 eV. For light polarised along c, their ε₂ is already over 1 at 0.3 eV, the lowest energy that is looked at, so no onset is given. A clear window, in which it stays under 1 just above the plasmon, is looked for only where the plasmon lies under 5 eV.", "At 633 nm (1.96 eV) the mean ε is −0.63 + 18i, so that −ε₁/ε₂ is 0.03, and a flat surface reflects 53%, as a mean over polarisations. By axis, ε is −1.1 + 17i across c and 0.41 + 20i along c.", "It reflects 47% at 450 nm, 47% at 550 nm and 54% at 650 nm. In daylight that is a lightness L* of 75, with a* = 3 (red is positive and green negative) and b* = 2 (yellow is positive and blue negative), for a chroma of 3.", "An opaque piece absorbs 44% of sunlight (AM1.5G), and a free film 10 nm thick, with its ε averaged over directions, would pass 28% of daylight.", "A sphere of it in water, far smaller than the wavelength, has a cross-section for absorption, in μm² for each μm³, of 15 from 400 to 700 nm and 5.1 from 700 to 1350 nm, as means over photon energy. It has no strong, clear peak between 0.5 and 5 eV, but rises to 44 by 5 eV. The sphere's plasmon needs ε₁ near −3.5 and a small ε₂.", "From 800 to 2500 nm the transitions between bands give a mean ε₂ of 41. Within that range their ε₂ is 86 at 0.5 eV, 49 at 0.75 eV, 34 at 1 eV, 31 at 1.25 eV and 27 at 1.5 eV.", "From 4.23 eV to 5.11 eV, ε₁ is negative for one polarisation and positive for another, and that is the widest of several such stretches. But to count as hyperbolic it has to be larger in size than ε₂ in both, and no such range is 0.05 eV wide. Within that stretch it comes nearest at 4.52 eV, where ε is 1.9 + 12i across c and −0.68 + 12i along c.", "These values are from the mean of the spectra on several k-meshes, whose plasma energies are 2.7, 2.9 and 3.0 eV."]}], "notes_on_the_results": {"notes": ["The free electrons' plasma energy is 2.80 eV (2.1 across c and 3.8 along c). The plasmon is given for light polarised along c, where the crystal conducts best. That polarisation's ε₁ first rises through zero at 1.28 eV, but with an ε₂ of 26 that is too damped to count as a plasmon. The lowest zero that is sharp, or has little loss, is the plasmon at 16.33 eV.", "For light polarised along c, the ε₂ of the transitions between bands is already over 1 at 0.3 eV, the lowest energy that is looked at, so no onset is given. A clear window, in which it stays under 1 just above the plasmon, is looked for only where the plasmon lies under 5 eV.", "At 633 nm, depending on the polarisation, it reflects 53% across c and 56% along c, a contrast of 3 points.", "The absorption of a small sphere of it in water has no strong, clear peak between 0.5 and 5 eV, but rises to 41 μm² per μm³ by 5 eV. The sphere's plasmon needs ε₁ near −3.5 and a small ε₂.", "From 5.58 eV to 6.23 eV, ε₁ is negative for one polarisation and positive for another, and that is the widest of several such stretches. But to count as hyperbolic it has to be larger in size than ε₂ in both, and no such range is 0.05 eV wide. Within that stretch it comes nearest at 5.88 eV, where ε is 1.7 + 9.1i across c and −2.3 + 8.5i along c."]}, "run_times": {"this_property": ["Our DFT code, r²SCAN single point with independent-particle optics (12 atoms, 250 k-points, 255 bands, k·p interpolation between the k-points): 5.8 min on 4 vCPUs (Intel Xeon)."]}}